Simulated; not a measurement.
{"formula": "SrGe2O5", "space_group": "Cmce", "property": "Bader charges", "method": {"name": "r²SCAN, with Bader's analysis of the density", "program": "our DFT code", "known_error": "In our tests on over 100 crystals, our DFT code's and VASP's mean charges of an element differed by 0.01 e in the median, and by about 0.3 e at most, in perchlorates, where our DFT code's match a calculation with all the electrons."}, "notes": ["Sites are numbered by element in the order of the structure's list, and are given only where an element's atoms differ by 0.05 e or more.", "A Bader charge is not an oxidation state: in a salt it's usually smaller, and in an alloy it also counts how the atoms share the space.", "Our own script averages the atoms' charges, and gives any maximum of the density on a bond between two like atoms of a non-metal or metalloid to those atoms.", "The remaining notes are on the crystal's structure and ground state.", "The gap in r²SCAN is typically 20 to 30% too narrow, by our tests."], "structure": {"cell": {"a": 5.463, "b": 9.726, "c": 13.768}, "sites": [["Sr", "8f", 0, 0.162, 0.0833], ["Ge", "8f", 0, 0.0052, 0.6365], ["Ge", "8f", 0, 0.1735, 0.8214], ["O", "8e", 0.25, 0.2501, 0.25], ["O", "8f", 0, 0.0046, 0.7623], ["O", "8f", 0, 0.1672, 0.4059], ["O", "16g", 0.2419, 0.0935, 0.9126]], "relaxed_in": "r²SCAN", "starting_structure": "a calculated one from the Open Quantum Materials Database"}, "values": {"mean_charges_e": {"Sr": 1.67, "Ge": 2.49, "O": -1.33}, "charges_of_unlike_sites_e": {"Ge1": 2.43, "Ge2": 2.55, "O1": -1.35, "O2": -1.3, "O3": -1.33, "O4": -1.34}, "mean_basin_volumes_Å3": {"Sr": 16.0, "Ge": 6.8, "O": 12.4}}, "ground_state": {"method": "r²SCAN", "program": "our DFT code", "energy_above_hull_meV_per_atom": 19, "magnetic_order": "none"}, "notes_on_the_results": {"notes": ["The remaining notes are on the crystal's structure and ground state.", "Another structure of this formula, one built by analogy in space group P-1, lies 9 meV per atom below the crystal."]}, "run_times": {"this_property": ["Our DFT code, r²SCAN single point with Bader charges (32 atoms, 147 k-points): 21 s on 16 vCPUs (AMD EPYC)."]}}